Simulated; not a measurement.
{"formula": "Hf3PN6", "space_group": "Cmc2_1", "property": "Seebeck coefficient against doping and temperature", "of": {"carriers": "holes"}, "method": {"name": "Boltzmann equation at a constant relaxation time, on r²SCAN's bands with spin–orbit coupling", "program": "The DFT code and BoltzTraP2 26.3.1", "known_error": "In our tests on six undoped semimetals at 300 K, it had the wrong sign in four, and missed the measured coefficients by 9 to 177 μV/K. In later tests with the DFT code on ScAs and WSi₂, whose bands overlap by over 1 eV, it had the right signs, and missed their small coefficients by up to 7 μV/K. Our only test on a doped crystal whose bands overlap by over 0.1 eV in r²SCAN was Cu₃SbSe₄, which is really a semiconductor, and there it missed measured coefficients by up to 340 μV/K."}, "notes": ["Each mass is that of one parabolic band with as many holes and the same conductivity or Seebeck coefficient. Those are of the holes alone, and count the undoped crystal's own among them. The Seebeck mass is null where no such band was found.", "While one sign of carrier conducts, the coefficient depends on how the relaxation time changes with energy, and not on its length. The second set of values has scattering in proportion to the density of states, which in doped crystals missed measurements by more, nearly always falling short, and sometimes had the wrong sign. Among undoped semimetals it had the measured sign in CoSi, NbP, NbAs, TaAs and ScAs, but on r²SCAN's bands not in Fe₂VAl.", "Doping only moves the Fermi level in the static crystal's bands, which is crude at 10²¹ per cm³. Phonon drag and polarons are left out, and whether the crystal can be so doped or so heated isn't calculated."], "caution": "Some of these results are doubtful; see the notes after them.", "values": {"net_doping_per_cm3": [1e+18, 1e+19, 1e+20, 1e+21], "seebeck_coefficient_microvolt_per_K": {"300 K": [-1, -1, -1, -2], "600 K": [-2, -2, -2, -5], "900 K": [-3, -3, -4, -8]}, "seebeck_coefficient_with_scattering_by_density_of_states_microvolt_per_K": {"300 K": [-13, -13, -13, -16], "600 K": [-22, -23, -24, -36], "900 K": [-29, -29, -30, -47]}, "seebeck_coefficient_by_axis_microvolt_per_K": {"a": {"300 K": [77, 77, 74, 50], "600 K": [133, 132, 130, 111], "900 K": [176, 176, 174, 151]}, "b": {"300 K": [45, 45, 44, 29], "600 K": [76, 76, 75, 65], "900 K": [112, 112, 112, 108]}, "c": {"300 K": [-2, -2, -2, -4], "600 K": [-5, -5, -5, -9], "900 K": [-7, -7, -8, -14]}}, "conductivity_over_relaxation_time_1e18_per_ohm_m_s": {"300 K": [130, 130, 130, 130], "600 K": [130, 130, 130, 130], "900 K": [130, 130, 130, 130]}, "conductivity_over_relaxation_time_by_axis_1e18_per_ohm_m_s": {"a": {"300 K": [3.6, 3.6, 4.0, 9.2], "600 K": [4.3, 4.3, 4.7, 9.8], "900 K": [5.3, 5.3, 5.7, 10]}, "b": {"300 K": [4.2, 4.3, 4.6, 7.5], "600 K": [4.4, 4.5, 4.7, 7.4], "900 K": [4.7, 4.7, 5.0, 7.4]}, "c": {"300 K": [390, 390, 390, 380], "600 K": [390, 390, 390, 380], "900 K": [390, 390, 390, 370]}}, "undoped_seebeck_coefficient_microvolt_per_K": {"300 K": -1, "600 K": -2, "900 K": -3}, "undoped_seebeck_coefficient_with_scattering_by_density_of_states_microvolt_per_K": {"300 K": -13, "600 K": -22, "900 K": -29}, "undoped_seebeck_coefficient_by_axis_microvolt_per_K": {"a": {"300 K": 77, "600 K": 133, "900 K": 177}, "b": {"300 K": 45, "600 K": 76, "900 K": 112}, "c": {"300 K": -2, "600 K": -5, "900 K": -7}}, "undoped_conductivity_over_relaxation_time_1e18_per_ohm_m_s": {"300 K": 130, "600 K": 130, "900 K": 130}, "undoped_conductivity_over_relaxation_time_by_axis_1e18_per_ohm_m_s": {"a": {"300 K": 3.6, "600 K": 4.3, "900 K": 5.3}, "b": {"300 K": 4.2, "600 K": 4.4, "900 K": 4.7}, "c": {"300 K": 390, "600 K": 390, "900 K": 390}}, "undoped_carriers_of_each_sign_per_cm3": {"300 K": 4.1e+21, "600 K": 4.1e+21, "900 K": 4.1e+21}, "fermi_level_below_the_valence_band_top_eV": {"300 K": [0.76, 0.76, 0.77, 0.87], "600 K": [0.75, 0.75, 0.76, 0.86], "900 K": [0.74, 0.74, 0.75, 0.83]}, "conductivity_mass_in_electron_masses": {"300 K": [1.5, 1.5, 1.5, 1.6], "600 K": [1.6, 1.6, 1.6, 1.6], "900 K": [1.6, 1.6, 1.6, 1.6]}, "seebeck_mass_in_electron_masses": {"300 K": [0.49, 0.49, 0.48, null], "600 K": [0.41, 0.41, 0.4, 0.3], "900 K": [0.38, 0.38, 0.37, 0.32]}, "overlap_of_these_bands_eV": 1.17}, "structure": {"cell": {"a": 8.611, "b": 10.758, "c": 4.886}, "sites": [["Hf", "4a", 0, 0.1068, 0], ["Hf", "8b", 0.187, 0.392, 0.0475], ["P", "4a", 0, 0.3035, 0.5927], ["N", "4a", 0, 0.2891, 0.2629], ["N", "4a", 0, 0.4467, 0.7186], ["N", "8b", 0.1514, 0.2392, 0.7415], ["N", "8b", 0.1604, 0.0121, 0.2845]], "relaxed_in": "r²SCAN", "starting_structure": "a calculated one from the Alexandria database"}, "ground_state": {"method": "r²SCAN", "program": "dft", "energy_above_hull_meV_per_atom": 74, "magnetic_order": "none"}, "notes_on_the_results": {"notes": ["The undoped crystal's own electrons and holes change the coefficient by 10 μV/K or more up to 10²¹ per cm³ at 300 K, up to 10²¹ at 600 K and up to 10²¹ at 900 K, and the second set's often at heavier doping and lower temperature too. Those values, of which some even have their sign reversed, hang on the overlap, and on giving electrons and holes the same relaxation time. r²SCAN can close a real gap. HSE06 gives these bands no gap.", "The bands have an overlap of 1.17 eV, against an overlap of 1.18 eV without spin–orbit coupling. A narrow gap or an overlap can change much with the method, and these results with it.", "Within 0.3 eV of their top, the valence bands have maxima at a point near k = (0.55, 0.02, 0) (2 valleys, in one spin–orbit branch) and at Γ (one valley, in one spin–orbit branch, 0.01 eV lower). Here k is in the reciprocal axes of the conventional cell. Valleys with a barrier of under 15 meV between them count as one. Where the coupling parts the spins, a valley that is named for a point may lie beside it.", "BoltzTraP2 interpolated the bands from 789 k-points that symmetry leaves distinct, and misses further points in and around the overlap by about 2 meV.", "If the real crystal has a gap, even HSE06 may leave it too narrow or closed, since the structure was relaxed without one, which can move the bonds that set it.", "The undoped values hang on the overlap, and the coefficient above all on the assumption that electrons and holes have the same relaxation time.", "The values without an axis are for grains of all orientations side by side. It can conduct under 5% as well along a and along b as it does at best, so the coefficient there is of little use, and a few carriers of the other sign can set it.", "No doping that was calculated gives the coefficient the carriers' own sign, so they have no power factor."]}, "run_times": {"this_property": ["r²SCAN+SOC single point with band energies, 7 runs (20 atoms, 224 k-points): from 51 s (bands at 42 k-points) to 4.2 min (bands at 127 k-points) on 16 vCPUs, summing to 19 min.", "BoltzTraP2, band interpolation and Boltzmann transport (20 atoms, 20 bands, 789 irreducible k-points): 30 s on 4 vCPUs (AMD EPYC).", "BoltzTraP2, band interpolation and search for valleys (20 atoms, 20 bands, 789 irreducible k-points): 21 s on 4 vCPUs (AMD EPYC).", "Together these used 5.1 vCPU-hours."]}}